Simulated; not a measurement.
{"material": "amorphous Zr₂₉Ti₂₈Sr₂₃Si₂₀ oxide", "nominal_atomic_percent": {"O": 63.9, "Si": 7.22, "Sr": 8.3, "Ti": 10.11, "Zr": 10.47}, "how_its_cells_were_made": "The learned potential PET-MAD-S 1.6 cooled 6 melts of about 99 atoms (starting temperature 3900 to 4200 K) at 85 to 93 K/ps, with its pressure corrected to DFT's, to 45% of their starting temperature, and then to 300 K in a few ps. VASP, in r²SCAN+rVV10 without spin, then relaxed each glass's atoms and volume at 0 K. Springs kept the hot anions from pairing. So fast a quench leaves more disorder than a real glass has, and the composition may really crystallise or unmix.", "cell": "Number 3 of 6. One cell's values scatter about the glass's.", "atoms_in_the_cell": {"O": 63, "Si": 7, "Sr": 9, "Ti": 10, "Zr": 10}, "structure": {"method": "A learned potential's quench, last relaxed in r²SCAN+rVV10 by our DFT code.", "cubic_cell_side_angstrom": 10.913, "positions_angstrom": {"O": [[3.76, 4.65, 8.49], [9.16, 10.41, 3.17], [7.91, 7.62, 1.86], [0.39, 4.35, 6.65], [8.04, 5.59, 7.41], [9.37, 4.17, 4.01], [1.02, 0.19, 9.15], [3.76, 4.23, 1.35], [3.89, 10.14, 0.5], [3.91, 8.37, 6.62], [2.26, 6.43, 6.85], [6.14, 3.88, 7.94], [2.63, 8.42, 8.9], [7.32, 5.34, 4.48], [2.7, 7.93, 1.73], [4.9, 6.12, 5.56], [5.06, 1.79, 2.0], [1.92, 3.8, 4.03], [1.44, 3.67, 10.55], [2.93, 1.61, 10.42], [5.06, 7.3, 0.98], [1.72, 2.33, 1.9], [8.65, 3.38, 6.53], [6.51, 0.84, 6.7], [9.85, 9.96, 5.61], [4.75, 3.61, 4.35], [9.36, 10.17, 8.35], [10.71, 1.58, 3.59], [7.36, 1.13, 1.3], [3.79, 5.97, 3.22], [6.82, 10.37, 10.11], [7.65, 1.81, 8.89], [5.22, 2.5, 10.05], [5.51, 5.27, 10.21], [10.12, 8.04, 3.66], [2.94, 1.08, 3.78], [0.93, 9.93, 3.82], [7.47, 2.86, 3.16], [6.51, 8.28, 6.18], [5.46, 6.65, 8.0], [0.36, 5.65, 2.4], [10.24, 2.81, 1.32], [9.06, 10.05, 0.37], [7.28, 7.72, 10.21], [6.53, 0.56, 3.89], [8.22, 4.98, 10.17], [10.21, 3.39, 8.81], [10.62, 6.65, 8.54], [1.76, 2.67, 8.04], [1.02, 8.5, 6.75], [2.22, 10.84, 6.77], [8.7, 5.25, 1.86], [6.36, 5.0, 2.33], [0.58, 0.18, 1.32], [4.15, 2.01, 7.11], [2.66, 5.95, 10.68], [10.67, 1.58, 6.81], [9.89, 6.52, 5.82], [4.4, 9.07, 3.63], [4.76, 0.22, 8.86], [9.76, 1.26, 10.44], [10.39, 7.51, 0.71], [6.18, 9.62, 1.62]], "Si": [[6.54, 1.58, 2.66], [2.45, 7.99, 7.38], [5.3, 5.11, 8.62], [7.89, 4.48, 3.12], [5.25, 7.36, 6.5], [0.24, 2.97, 7.55], [10.26, 9.6, 4.07]], "Sr": [[8.55, 1.34, 5.31], [8.44, 7.89, 7.84], [4.48, 0.05, 5.38], [2.23, 7.7, 4.12], [7.08, 9.02, 3.86], [3.03, 4.06, 6.27], [1.25, 9.03, 10.85], [10.72, 5.28, 10.56], [4.95, 8.63, 9.51]], "Ti": [[9.84, 6.88, 2.2], [4.4, 8.93, 1.84], [0.33, 6.24, 6.99], [8.5, 0.26, 9.59], [5.27, 5.26, 3.93], [8.69, 5.04, 5.81], [5.77, 1.75, 7.97], [1.31, 0.73, 3.03], [7.6, 9.02, 0.58], [3.51, 6.26, 1.25]], "Zr": [[0.27, 10.53, 7.22], [3.4, 2.93, 2.91], [3.41, 3.78, 10.33], [9.44, 0.91, 1.61], [8.2, 3.79, 8.54], [7.06, 5.99, 0.54], [5.27, 0.77, 0.05], [0.2, 3.71, 2.98], [2.87, 0.93, 8.37], [0.86, 1.81, 10.8]]}}, "density": {"method": "The volume that VASP's r²SCAN+rVV10 gave after the learned potential's quench.", "known_error": "It was 4% from the measured density (root mean square) in 45 oxide glasses and dense films.", "g_per_cm3": 4.32}, "thermal_conductivity": {"method": "Calculated by the harmonic theory of Allen and Feldman, in r²SCAN+rVV10 without spin, by our plane-wave PAW DFT code. That relaxed the cell's atoms again at its volume, to 0.003 eV/Å, and found its force constants by perturbation theory, at 500 eV and Γ. They were interpolated to 4×4×4 wavevectors, with the long-ranged forces of the Born charges. A mode's diffusivity sums its couplings to the others by the heat flux, and we gave that sum's delta function a Gaussian's standard deviation of 1.2 meV, which is four spacings of the lower half of the modes. The modes have Bose–Einstein statistics, and the structure is frozen at every temperature. Anharmonicity, the long free paths of sound waves, any electrons' heat and a film's interfaces are left out.", "known_error": "It usually reads low, and it failed its check on films. For about 55 bulk oxide glasses at room temperature, it gave a median 0.8 of the measured value, and 0.65 to 1.1 for eight in ten. About a quarter of those were measured as diffusivities, which we multiplied by our own heat capacities. For 19 oxide and nitride films the median was 0.8 too, but that range was 0.5 to 1.6, and it predicted the changes between one laboratory's films no better than assuming none. In–Zn and In–Ga–Zn oxides read 0.45 to 0.75, and no oxide of Hf or Zr could be checked. Other temperatures are nearly unchecked, and the cold values can be much lower still, as Si₃N₄'s was at 100 K.", "at_300_k_w_per_m_k": 0.767, "along_x_y_and_z_at_300_k_w_per_m_k": [0.805, 0.765, 0.732], "by_temperature_w_per_m_k": {"100 K": 0.403, "150 K": 0.544, "200 K": 0.644, "250 K": 0.716, "300 K": 0.767, "400 K": 0.833, "500 K": 0.87, "600 K": 0.893}}, "dielectric_response": {"method": "Perturbation theory in r²SCAN+rVV10 by our DFT code, on a shifted 2×2×2 mesh, with the ions' part from the harmonic modes at Γ. One soft mode can dominate that part in a cell.", "known_error": "These weren't themselves checked against measurements. In 356 oxide cells both constants were a median 2% above those of a method in VASP, whose static constant erred by about 25% against measured oxides. That one was 1.6 to 1.8 times too high for five of nine films with much La or Zr, and only 0.4 to 0.6 of the four highest measured constants, those of Nb₂O₅, SrTa₂O₆, LaLuO₃ and a bismuth borate.", "electronic_dielectric_constant": 3.8, "static_dielectric_constant": 15.7, "mean_born_charges_e": {"O": -2.2, "Si": 3.46, "Sr": 2.66, "Ti": 4.16, "Zr": 4.86}}, "run_times": ["r²SCAN+rVV10 relaxation, perturbation theory with a field and Allen–Feldman sums in our DFT code (99 atoms): 648 s on 16 vCPUs (AMD EPYC)."]}